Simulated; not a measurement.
{"formula": "ZrTa4Mn5", "space_group": "P4/mmm", "property": "plasma frequency and Fermi velocity", "method": {"name": "r²SCAN", "program": "The DFT code and BoltzTraP2 26.3.1", "known_error": "In our tests on 28 metals, its plasma frequencies missed the measured ones by 13% in the median and were mostly too high, most of all in the magnets Fe and FeSn, at 1.7 and 2.6 times the measured."}, "notes": ["BoltzTraP2 interpolated the bands from 891 irreducible k-points. The sums over the Fermi surface are at 300 K, without spin–orbit coupling. The plasma frequency is Drude's, unscreened. All electrons are taken to have one mean free path λ, which isn't calculated. Correlations that make electrons heavier are left out."], "values": {"plasma_frequency_eV": 4.15, "rms_fermi_velocity_1e5_m_per_s": 5.25, "resistivity_times_mean_free_path_1e-16_ohm_m2": 16.5, "lowest_plasma_frequency_eV": 3.44, "highest_plasma_frequency_eV": 4.47, "resistivity_times_mean_free_path_along_best_axis_1e-16_ohm_m2": 14.7, "resistivity_times_mean_free_path_along_worst_axis_1e-16_ohm_m2": 21.6}, "structure": {"cell": {"a": 3.064, "c": 15.395}, "sites": [["Zr", "1a", 0, 0, 0], ["Ta", "2g", 0, 0, 0.203], ["Ta", "2g", 0, 0, 0.4011], ["Mn", "1d", 0.5, 0.5, 0.5], ["Mn", "2h", 0.5, 0.5, 0.1091], ["Mn", "2h", 0.5, 0.5, 0.3041]], "relaxed_in": "r²SCAN", "starting_structure": "a calculated one from the Alexandria database"}, "ground_state": {"method": "r²SCAN", "program": "dft", "energy_above_hull_meV_per_atom": 60, "magnetic_order": "none"}, "notes_on_the_results": {"notes": ["The plasma frequency is 4.47 eV in the ab plane and 3.44 along c, with a root mean square of 4.15. On their own k-mesh, these sums have 0.35 states per eV and atom at the Fermi level.", "The resistivity times λ is 14.7 × 10⁻¹⁶ Ω m² in the ab plane and 21.6 along c, with a harmonic mean of 16.5."]}, "run_times": {"this_property": ["r²SCAN single point with band energies (10 atoms, 324 k-points, bands at 63 k-points): 18 s on 4 vCPUs (AMD EPYC).", "r²SCAN single point with band energies, 6 runs (10 atoms, 324 k-points): from 10 s (bands at 144 k-points) to 19 s (bands at 891 k-points) on 16 vCPUs (AMD EPYC), summing to 98 s.", "BoltzTraP2, band interpolation and Boltzmann transport, 4 runs (10 atoms, 9 bands): from 5 s (63 irreducible k-points) to 13 s (891 irreducible k-points) on 4 vCPUs (AMD EPYC), summing to 32 s.", "Together these used 29 vCPU-minutes."]}}